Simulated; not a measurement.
{"material": "amorphous Ta₄₆Ti₃₈Ge₁₆ oxide", "nominal_atomic_percent": {"Ge": 4.95, "O": 69.04, "Ta": 14.24, "Ti": 11.76}, "how_its_cells_were_made": "The learned potential PET-MAD-S 1.6 cooled 6 melts of about 99 atoms (starting temperature 3800 to 4500 K) at 84 to 98 K/ps, with its pressure corrected to DFT's, to 45% of their starting temperature, and then to 300 K in a few ps. VASP, in r²SCAN+rVV10 without spin, then relaxed each glass's atoms and volume at 0 K. Springs kept the hot anions from pairing. So fast a quench leaves more disorder than a real glass has, and the composition may really crystallise or unmix.", "cell": "Number 6 of 6. One cell's values scatter about the glass's.", "atoms_in_the_cell": {"Ge": 5, "O": 69, "Ta": 14, "Ti": 12}, "structure": {"method": "A learned potential's quench, last relaxed in r²SCAN+rVV10 by our DFT code.", "cubic_cell_side_angstrom": 11.122, "positions_angstrom": {"Ge": [[5.78, 0.25, 7.22], [10.88, 2.04, 9.24], [6.24, 0.71, 4.24], [2.63, 2.58, 10.22], [7.19, 6.06, 1.94]], "O": [[4.62, 9.26, 5.04], [4.45, 4.51, 7.49], [4.78, 6.62, 5.81], [9.07, 9.13, 9.3], [5.85, 3.35, 9.84], [9.79, 5.63, 7.91], [8.56, 3.82, 10.64], [2.03, 8.57, 5.01], [10.5, 2.99, 3.64], [2.3, 5.68, 1.24], [1.13, 7.6, 10.92], [8.11, 3.31, 1.91], [2.22, 2.39, 3.11], [10.89, 9.91, 6.16], [6.82, 0.28, 8.6], [1.76, 5.84, 8.52], [2.5, 3.1, 5.87], [7.33, 2.09, 4.21], [7.5, 5.88, 9.39], [9.59, 0.38, 4.32], [0.66, 7.38, 2.66], [5.09, 8.62, 2.53], [1.45, 4.97, 3.85], [8.89, 0.66, 1.93], [0.11, 7.83, 7.78], [5.18, 10.52, 0.63], [2.95, 1.98, 8.62], [0.06, 4.91, 10.52], [2.79, 0.08, 6.34], [9.21, 10.96, 7.65], [4.64, 1.22, 3.77], [0.74, 1.45, 5.41], [3.54, 9.05, 10.21], [8.8, 8.02, 6.41], [0.41, 10.27, 2.52], [4.54, 6.94, 0.58], [7.52, 1.34, 10.79], [7.39, 3.86, 7.45], [5.88, 1.92, 1.46], [10.01, 9.05, 1.02], [6.16, 8.36, 9.76], [4.6, 6.59, 8.96], [4.71, 10.07, 7.64], [2.61, 9.23, 1.57], [6.45, 5.05, 0.65], [2.14, 6.1, 6.07], [3.24, 8.1, 7.47], [3.34, 1.78, 0.5], [7.07, 7.69, 4.58], [5.77, 6.1, 2.96], [9.94, 0.8, 10.03], [3.41, 6.77, 3.5], [8.62, 6.19, 2.9], [4.27, 4.0, 2.29], [9.24, 2.24, 6.17], [9.46, 8.71, 3.72], [6.59, 11.0, 5.73], [8.7, 5.28, 5.42], [0.04, 4.29, 6.22], [0.92, 2.31, 10.48], [0.43, 1.28, 7.78], [9.95, 3.36, 8.62], [5.2, 1.87, 7.07], [7.26, 7.42, 0.75], [6.78, 10.75, 2.97], [9.54, 6.74, 10.66], [2.94, 4.28, 10.33], [7.79, 10.06, 0.04], [10.93, 6.81, 5.24]], "Ta": [[8.4, 11.01, 9.52], [1.63, 5.74, 10.51], [8.88, 2.18, 3.12], [1.56, 6.89, 4.3], [1.16, 3.24, 4.46], [8.9, 7.11, 4.66], [10.32, 0.59, 6.12], [6.75, 0.21, 1.14], [3.92, 2.22, 2.26], [6.04, 6.53, 10.26], [0.43, 6.08, 7.12], [5.26, 7.66, 4.2], [9.16, 4.02, 6.75], [0.83, 8.66, 1.37]], "Ti": [[5.72, 3.37, 8.01], [2.19, 1.66, 6.92], [4.49, 8.63, 8.86], [8.79, 8.28, 11.01], [7.03, 3.14, 0.17], [9.87, 9.0, 7.41], [9.82, 10.27, 2.88], [3.73, 6.15, 7.17], [4.27, 8.92, 0.93], [3.91, 5.8, 1.97], [3.22, 9.44, 6.14], [9.34, 5.13, 9.74]]}}, "density": {"method": "The volume that VASP's r²SCAN+rVV10 gave after the learned potential's quench.", "known_error": "It was 4% from the measured density (root mean square) in 45 oxide glasses and dense films.", "g_per_cm3": 5.52}, "thermal_conductivity": {"method": "Calculated by the harmonic theory of Allen and Feldman, in r²SCAN+rVV10 without spin, by our plane-wave PAW DFT code. That relaxed the cell's atoms again at its volume, to 0.003 eV/Å, and found its force constants by perturbation theory, at 500 eV and Γ. They were interpolated to 4×4×4 wavevectors, with the long-ranged forces of the Born charges. A mode's diffusivity sums its couplings to the others by the heat flux, and we gave that sum's delta function a Gaussian's standard deviation of 1.2 meV, which is four spacings of the lower half of the modes. The modes have Bose–Einstein statistics, and the structure is frozen at every temperature. Anharmonicity, the long free paths of sound waves, any electrons' heat and a film's interfaces are left out.", "known_error": "It usually reads low, and it failed its check on films. For about 55 bulk oxide glasses at room temperature, it gave a median 0.8 of the measured value, and 0.65 to 1.1 for eight in ten. About a quarter of those were measured as diffusivities, which we multiplied by our own heat capacities. For 19 oxide and nitride films the median was 0.8 too, but that range was 0.5 to 1.6, and it predicted the changes between one laboratory's films no better than assuming none. In–Zn and In–Ga–Zn oxides read 0.45 to 0.75, and no oxide of Hf or Zr could be checked. Other temperatures are nearly unchecked, and the cold values can be much lower still, as Si₃N₄'s was at 100 K.", "at_300_k_w_per_m_k": 0.702, "along_x_y_and_z_at_300_k_w_per_m_k": [0.687, 0.68, 0.738], "by_temperature_w_per_m_k": {"100 K": 0.344, "150 K": 0.475, "200 K": 0.572, "250 K": 0.646, "300 K": 0.702, "400 K": 0.777, "500 K": 0.822, "600 K": 0.851}}, "dielectric_response": {"method": "Perturbation theory in r²SCAN+rVV10 by our DFT code, on a shifted 2×2×2 mesh, with the ions' part from the harmonic modes at Γ. One soft mode can dominate that part in a cell.", "known_error": "These weren't themselves checked against measurements. In 356 oxide cells both constants were a median 2% above those of a method in VASP, whose static constant erred by about 25% against measured oxides. That one was 1.6 to 1.8 times too high for five of nine films with much La or Zr, and only 0.4 to 0.6 of the four highest measured constants, those of Nb₂O₅, SrTa₂O₆, LaLuO₃ and a bismuth borate.", "electronic_dielectric_constant": 4.24, "static_dielectric_constant": 19.4, "mean_born_charges_e": {"Ge": 3.84, "O": -2.45, "Ta": 6.33, "Ti": 5.11}}, "run_times": ["r²SCAN+rVV10 relaxation, perturbation theory with a field and Allen–Feldman sums in our DFT code (100 atoms): 733 s on 16 vCPUs (AMD EPYC)."]}